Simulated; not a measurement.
{"formula": "Mn4CuGaC2", "space_group": "P-6m2", "property": "magnetocrystalline anisotropy and orbital moments", "method": {"name": "r²SCAN with spin–orbit coupling, in the projected form, by second variation, summed by tetrahedra", "program": "dft", "known_error": "On 20 ferromagnetic metals in our tests, given their measured structures and orders, it had the measured easy direction for 16 and the anisotropy constant within a factor of two for 10, but another order can reverse its sign. r²SCAN has no unique form for spins that can tilt. On 60 random magnets with small cells, in the DFT code but with smearing, older PAW data and coarser k-meshes, the spin–orbit part in its multicollinear form, which we trust less, differed from the projected form's by a median of 21%, and had the other sign for 6. In the projected form, second variation came within 10% of self-consistent runs for 56 of the 58 of those that had both."}, "notes": ["The anisotropy is for 0 K, and includes the dipolar energy. We haven't tested the orbital moments against measurements.", "The remaining notes are on the crystal's structure and ground state.", "r²SCAN can give a metal moments that are too large, or that the real one lacks, and can choose the wrong order."], "structure": {"cell": {"a": 2.863, "c": 12.549}, "sites": [["Mn", "2g", 0, 0, 0.3352], ["Mn", "2h", "1/3", "2/3", 0.1621], ["Cu", "1a", 0, 0, 0], ["Ga", "1d", "1/3", "2/3", 0.5], ["C", "2i", "2/3", "1/3", 0.2491]], "relaxed_in": "r²SCAN", "starting_structure": "a calculated one from the Open Quantum Materials Database"}, "values": {"anisotropy_constant_MJ_per_m3": 0.24, "anisotropy_energy_meV_per_magnetic_atom": 0.034, "easy_axis": "c", "direction_is_clear_of_the_k_point_error": true, "orbital_moments_μB": {"spins along c": {"Mn1": 0.015, "Mn2": 0.014, "Cu": 0.013}, "spins along a": {"Mn1": 0.016, "Mn2": 0.01, "Cu": 0.014}}}, "ground_state": {"method": "r²SCAN", "program": "dft", "energy_above_hull_meV_per_atom": 58, "magnetic_order": "antiferromagnetic"}, "notes_on_the_results": {"notes": ["In the calculated order, spins are parallel out to 4.07 Å, and opposed in all of the Mn1–Mn1 pairs at 4.14 Å and in none of the Mn1–Mn2 pairs at 4.88 Å. An element's sites are numbered as they come in the structure. The real crystal's pattern can be another.", "Spin–orbit coupling is added to the collinear state by second variation. In r²SCAN the spin moments within atomic spheres are Mn1 ±2.39, Mn2 ±2.60, Cu ±0.12, C ±0.28 μB.", "The easy axis is c. Spins at right angles to it, along a, cost 0.0335 meV per magnetic atom more, so K = 0.241 MJ/m³, to within about 0.002 from the k-points and how they are summed.", "In meV per magnetic atom, the energy along a less that along c is made of +0.164 from spin–orbit coupling in second variation with smearing, +0.000 from removing the smearing and −0.131 from the dipolar fields between the atoms (without a sample's shape). Half the change in each element's spin–orbit energy is Mn +0.156, Cu −0.003, Ga +0.010, C +0.000. That splits what two elements cause together equally between them, and would add up to the first part if second order were exact.", "Orbital moments are means over a site's atoms, projected on orthogonalised (Löwdin) atomic orbitals, in second variation, and positive where parallel to the atom's spin.", "The dipolar part is summed over the spin density of the run without spin–orbit coupling. It leaves out each atom's field on itself, taking an atom to be all the points that lie nearest to it. With touching spheres as the atoms, it would be −0.127 meV per magnetic atom, in place of −0.131.", "In its projected form, r²SCAN sees the spin density only along the direction that is being tested, so a tilt of the spins away from that direction has no exchange field.", "The finest k-mesh has 2,704 points. The directions' energies are summed on it by tetrahedra, which have no smearing but converge more slowly with the k-mesh. The density, the spin and orbital moments and the elements' shares have a Gaussian smearing of 0.1 eV. The PAW data and the cutoff, of 528 eV, are the defaults of the DFT code."]}, "run_times": {"this_property": ["r²SCAN single point (16 atoms, 338 k-points, spin-polarised): 1.8 min on 4 vCPUs (Intel Xeon).", "NumPy and SciPy, dipolar sum over the spin density: 17 s on 4 vCPUs (Intel Xeon).", "r²SCAN single point with force-theorem magnetic anisotropy, continued from the converged state, 2 runs (16 atoms, 338 k-points, spin-polarised): 4.0 min and 16 min (2,704-point k-mesh for the non-self-consistent bands) on 4 vCPUs (Intel Xeon).", "Together these used 89 vCPU-minutes."]}}